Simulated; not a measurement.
{"formula": "C8H16MnN6O8", "space_group": "P2_1/c", "property": "magnetic ground state among collinear orders", "method": {"name": "r²SCAN+rVV10", "program": "dft", "known_error": "On insulators without a U in our tests, it told rightly whether a magnet has a net moment or is an antiferromagnet in 124 of 135, missed measured ordered moments by 0.4 μB on average, and gave an order to 9 of 22 that really have none. Its competing phases and elements may have used any of our builds. Put on one zero, their energies agreed within 0.13 meV per atom in nine of ten, but about one magnetic run in fifty ended in another state."}, "notes": ["The moments are spins alone, and a site's is that within a sphere whose radius is about 0.4 of its atom's shortest bond.", "Without a U, the gap in r²SCAN+rVV10 of a compound with moments on an open d shell can be several times too narrow."], "caution": "Some of these results are doubtful; see the notes after them.", "values": {"magnetic_order": "ferromagnetic", "kind_of_order_is_decided_in_this_method": false, "net_moment_μB_per_formula_unit": 5.0, "magnetisation_T": 0.15, "site_moments_μB": {"Mn": 4.23}, "list_of_orders": [{"order": "spins opposed in all of the Mn–Mn pairs at 7.13 Å, none at 7.28 Å and all at 9.44 Å", "energy_meV_per_magnetic_atom": -0.1}, {"order": "spins opposed in all of the Mn–Mn pairs at 7.13 Å, none at 7.28 Å and none at 9.44 Å", "energy_meV_per_magnetic_atom": -0.1}, {"order": "spins opposed in half of the Mn–Mn pairs at 7.13 Å, none at 7.28 Å and all at 9.44 Å", "energy_meV_per_magnetic_atom": 0.0}, {"order": "spins opposed in half of the Mn–Mn pairs at 7.13 Å, all at 7.28 Å and all at 9.44 Å", "energy_meV_per_magnetic_atom": 0.0}, {"order": "parallel spins", "energy_meV_per_magnetic_atom": 0}]}, "structure": {"cell": {"a": 9.436, "b": 7.278, "c": 12.268, "beta": 115.56}, "sites": [["Mn", "2a", 0, 0, 0], ["C", "4e", 0.3597, 0.0734, 0.83], ["C", "4e", 0.3842, 0.7386, 0.8497], ["C", "4e", 0.3852, 0.0606, 0.1039], ["C", "4e", 0.4542, 0.5833, 0.3571], ["O", "4e", 0.0084, 0.0934, 0.17], ["O", "4e", 0.0548, 0.7231, 0.0803], ["O", "4e", 0.1974, 0.9934, 0.4845], ["O", "4e", 0.2371, 0.7231, 0.8162], ["N", "4e", 0.2502, 0.045, 0.0696], ["N", "4e", 0.2822, 0.2048, 0.8088], ["N", "4e", 0.4738, 0.5884, 0.877], ["H", "4e", 0.0846, 0.6465, 0.3265], ["H", "4e", 0.1001, 0.1667, 0.2215], ["H", "4e", 0.1151, 0.6458, 0.0478], ["H", "4e", 0.1223, 0.7398, 0.1673], ["H", "4e", 0.1159, 0.0885, 0.4523], ["H", "4e", 0.2004, 0.5677, 0.9143], ["H", "4e", 0.4184, 0.0339, 0.367], ["H", "4e", 0.4065, 0.0889, 0.5836]], "relaxed_in": "r²SCAN+rVV10", "starting_structure": "a measured one from the Crystallography Open Database"}, "ground_state": {"method": "r²SCAN+rVV10", "program": "dft", "energy_above_hull_meV_per_atom": 167}, "notes_on_the_results": {"notes": ["By their coarse meshes of k-points, the list's energies can be several meV off.", "Its volume ends 7% smaller than in the measured structure from which it began. The calculation leaves out thermal and zero-point expansion.", "The magnetic order is undecided, since the lowest states are too close to rank with confidence. One of them has opposed spins and no net moment, and the values are for another. The spins lie 7.1 Å or more apart and hardly couple, so they would be paramagnetic at all but the lowest temperatures.", "No state is clearly lower than this one, of those found from eight collinear starts. The list's distances and energies, per Mn, are from rougher runs with fewer k-points, on the structure relaxed from parallel spins. With the two compared states relaxed and with the full k-points, the lowest of them lies 0.1 meV per Mn below this state, which is too little to count. The list leaves out further states, from 0.0 up."]}}